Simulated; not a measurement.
{"formula": "BaFe12O19", "space_group": "P6_3/mmc", "property": "the gap and the moments in a hybrid functional", "method": {"name": "a hybrid functional, starting from the crystal as relaxed in r²SCAN+U (U = 2.5 eV on Fe)", "program": "dft", "settings": {"hybrid": "B3LYP"}, "run_in": "B3LYP", "as_run": ["The DFT code calculated the crystal as relaxed in r²SCAN+U, with no atom moved and in its magnetic order, in B3LYP, which has 20% exact exchange at every range, with parameters fitted to molecules."], "in_general": "Bands and any moments are made self-consistent in the hybrid from the ground state's magnetic order, with atoms held and without spin–orbit coupling. The less a crystal screens, the more exact exchange it needs. In our tests against 125 nonmagnetic solids' measured gaps, HSE06 was mostly nearer where PBE0 gave under 5 eV, which averaged 0.5 too wide. PBE0 was nearer above. Beyond 6.5 eV both fell short. The DFT code gives the levels and the moments, and our own scripts find the band edges among them."}, "notes": ["The DFT code calculated the crystal as relaxed in r²SCAN+U, with no atom moved and in its magnetic order, in B3LYP, which has 20% exact exchange at every range, with parameters fitted to molecules."], "structure": {"cell": {"a": 5.912, "c": 23.184}, "sites": [["Ba", "2c", "1/3", "2/3", 0.25], ["Fe", "2a", 0, 0, 0], ["Fe", "2b", 0, 0, 0.25], ["Fe", "4f", "1/3", "2/3", 0.5273], ["Fe", "4f", "1/3", "2/3", 0.6904], ["Fe", "12k", 0.1686, 0.3372, 0.1083], ["O", "4e", 0, 0, 0.1514], ["O", "4f", "1/3", "2/3", 0.0548], ["O", "6h", 0.818, 0.636, 0.25], ["O", "12k", 0.1566, 0.3132, 0.5521], ["O", "12k", 0.4977, -0.0046, 0.1494]], "relaxed_in": "r²SCAN+U (U = 2.5 eV on Fe)", "starting_structure": "a measured one from the Crystallography Open Database"}, "values": {"band_gap_by_B3LYP_in_eV": 2.67}, "notes_on_the_results": {"notes": ["Band gap (B3LYP): 2.67 eV, from the top of the valence bands at Γ in the majority spin to the bottom of the conduction bands at Γ in the other. The least direct gap within one spin is 3.07 eV, at Γ. r²SCAN+U's own gap is 1.80 eV, and its least direct gap within one spin is 2.19 eV.", "Moments in B3LYP: Fe1 3.93 (3.96 before), Fe2 3.69 (3.73 before), Fe3 3.72 (3.75 before), Fe4 3.87 (3.90 before), Fe5 3.87 (3.90 before), O1 0.42 (0.38 before), O5 0.20 (0.18 before) μB, with a net moment of 20.00 μB per formula unit."]}, "run_times": {"this_calculation": ["B3LYP single point (64 atoms, 9 k-points, spin-polarised): 3.0 min on 32 vCPUs (AMD EPYC)."]}}